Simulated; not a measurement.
{"formula": "SiC", "crystal": "4H-SiC", "space_group": "P6_3mc", "property": "how much a point defect lowers the lattice thermal conductivity", "of": {"defect": "Zn on Si's site", "site": "2b (0.3333, 0.6667, 0.25)", "charge": -2, "unpaired_electrons": 0, "guest's_distance_from_that_site_in_r²SCAN_Å": 0.01, "masses_amu": {"Zn": 65.4, "Si": 28.1}, "1e20_per_cm3_as_percent_of_the_atoms": 0.1}, "series": ["Defects on Si's site in 4H-SiC, at a charge of −2, as scatterers of heat", "Zn on Si's site in 4H-SiC, at each charge, as a scatterer of heat", "Zn on Si's site in different crystals, at a charge of −2, as a scatterer of heat"], "method": {"programs": "VASP 6.6.1 for the forces, phono3py 4.13 for three-phonon scattering and the Boltzmann equation, FourPhonon 1.3 for four-phonon scattering, and our own scripts for the sum over the three lowest branches, isotope scattering (by Tamura's formula), relaxations, force constants and T-matrix", "steps": ["The defect's spin and starting structure were taken from a separate search of ours in VASP, among several structures. By that search's energies in r²SCAN, set against HSE06's band edges, this is its stable charge for Fermi levels from 1.47 to 3.14 eV above the valence-band top, in a gap of 3.14 eV.", "It was relaxed in r²SCAN in supercells of 72 and 256 sites, and from r²SCAN's structure in HSE06 and in PBEsol in 72, each at that method's own lattice constants, in a uniform background charge. Since one k-point can distort a defect in the small supercell, r²SCAN relaxed it there with 3 symmetric ones, and the force that one alone then leaves was taken out of the other two methods' relaxations. Its distances and stretching constants are given for the large supercell in r²SCAN, and for the small one in the other two.", "In each of those, force constants were calculated for the guest and its first neighbours, and for any far-moved or spin-bearing atoms and their neighbours, by moves of ±0.02 Å, with symmetry used for equivalent atoms. In r²SCAN's small supercell that was done for the nearest 17 atoms, out to about the second neighbours, and every method takes the outer ones' part from there. HSE06 and PBEsol take the change from the small supercell to the large one from r²SCAN. Further out, to about 8 Å, the change in the force constants comes from the defect's strain and the pure crystal's third-order constants.", "Each phonon's rate of scattering is the T-matrix's, which holds to all orders for one defect in an endless crystal (after Mingo and others, 2010). It's averaged over the defect's orientations, multiplied by the concentration, and added to the phonon's other rates. A rate that is given for a frequency is a weighted mean over the phonons within about 12% of it, each scaled to it as the fourth power (or within about 20% and as the square, for the pure crystal's). So near a sharp resonance it can be far from the rate at that very frequency. Mass and bonds interfere, so their separate parts don't add up to the whole. A resonance here is a frequency at which one scattering channel's phase shift rises through an odd multiple of π/2, where that channel scatters as strongly as it can. It may be sharp or very broad, and is counted only if the shift goes on by at least 0.1π before it falls back. The shifts are found with the crystal's spectrum smoothed over about 0.2% of its highest frequency, so a resonance that needs a sharper feature of that spectrum, such as a flat band's edge, isn't counted. In 200 tests on coarser grids of frequencies and wavevectors, 96% gave the same result within 3%. In the others the lowest resonance moved by up to 60%, or was found on only one grid.", "The pure crystal was relaxed in each method, at 0 K and with no thermal expansion. HSE06's was relaxed in r²SCAN with the hybrid's change in the forces and stress added, as found in a supercell of 72 atoms.", "Its harmonic force constants come from moving each atom by ±0.02 Å, in r²SCAN in a supercell of 256 atoms. HSE06's and PBEsol's are those, plus the method's own difference from r²SCAN in 72 atoms. Each supercell has one k-point, away from Γ, and a cutoff of 420 eV. The dipoles' long-range part has VASP's Born charges in PBEsol, and the electronic permittivity in r²SCAN from our DFT code. It's multiplied by 1.02 in HSE06 and 0.92 in PBEsol, as fitted to their distant force constants.", "Its third- and fourth-order constants were fitted to the forces in small, randomly shaken supercells, in r²SCAN and in PBEsol. HSE06 has no fit of its own. It takes r²SCAN's, with the third order multiplied by 1.03, the ratio of the two methods' cubic forces in one shaken supercell.", "The conductivity is the lattice's alone, with three-phonon, four-phonon and natural isotope scattering, and is a mean over directions unless one is named. Relaxation times were summed over a mesh of 3,703 wavevectors, except in the three lowest branches, which our own script summed over 6,000 distinct ones that crowd towards Γ. There the three- and four-phonon rates are interpolated, with the three-phonon ones near Γ calculated on meshes two and four times as fine. For longer waves than were calculated, both are taken to fall as the square of the frequency. What the full solution of the Boltzmann equation adds to the relaxation times' result was taken from a mesh of 1,125 wavevectors, and the tunnelling between branches was added."], "known_error": "This method missed our pass mark against measurements at 300 K. For 11 impurities that give few free carriers, r²SCAN's added thermal resistivity is typically off by a factor of 1.6, either way, where the mark was 1.5. The worst three are off by 2.5 to 3, and the conductivity itself typically by 22%. Of 21 pairs of their samples that differ clearly, 15 are in the right order. A twelfth impurity gave no result. It's much worse for dopants that give free carriers. For five in Si, 3C-SiC and GaN, the measured added resistivity is typically four times r²SCAN's, and can be far more, probably because the carriers' own scattering is left out. So these values aren't those of a crystal with that many free carriers. The change in the force constants is cut off beyond the nearest atoms, in every method alike. Against r²SCAN's own forces for a frozen sound wave, on ten dopants, that put the bonds' part of the scattering off by about 10% in the middle of the acoustic band, and by a typical factor of 1.5 (2.7 at worst) at the lowest frequencies tested, either way. Against published calculations of 12 defects, r²SCAN's added resistivity is within 40% for nine. For three shallow dopants it's about two to four times smaller than theirs, which we haven't explained."}, "results": {"r²SCAN": {"mean_conductivity_at_300_K_without_free_carriers_W_per_m_K": {"pure": 412, "1e17 per cm³": 410, "1e18 per cm³": 396, "1e19 per cm³": 328, "1e20 per cm³": 192, "1e21 per cm³": 81.0}, "defects_per_cm3_that_lower_it_by": {"a tenth": 3.3e+18, "half": 7.9e+19}, "with_1e20_defects_per_cm3": {"fall_at_300_K_percent": 53, "added_thermal_resistivity_at_300_K_m_K_per_kW": 2.8, "conductivity_at_300_K_with_part_of_the_scattering_W_per_m_K": {"the change of mass alone": 235, "the change of the bonds alone": 291}, "other_conductivities_W_per_m_K": {"across c, at 300 K": {"pure": 438, "with_defects": 196}, "along c, at 300 K": {"pure": 360, "with_defects": 182}, "at 200 K": {"pure": 898, "with_defects": 335}, "at 400 K": {"pure": 260, "with_defects": 138}, "at 600 K": {"pure": 150, "with_defects": 93.2}, "with boundaries that limit free paths to 20 nm, at 300 K": {"pure": 32.1, "with_defects": 25.2}, "with boundaries that limit free paths to 100 nm, at 300 K": {"pure": 93.8, "with_defects": 53.8}, "with boundaries that limit free paths to 1000 nm, at 300 K": {"pure": 233, "with_defects": 95.7}}, "below_which_half_of_the_heat_is_carried_by_relaxation_times_at_300_K": {"frequency_THz": {"pure": 5.1}, "free_path_nm": {"pure": 700}}, "mean_scattering_rates_of_phonons_at_300_K_per_ns": {"2 THz": {"by_the_defects": 0.23, "by_their_mass_alone": 0.14, "by_their_bonds_alone": 0.038, "in_the_pure_crystal": 1.9}, "3 THz": {"by_the_defects": 1.9, "by_their_mass_alone": 0.85, "by_their_bonds_alone": 0.2, "in_the_pure_crystal": 6.6}, "4 THz": {"by_the_defects": 16, "by_their_mass_alone": 3.6, "by_their_bonds_alone": 0.72, "in_the_pure_crystal": 6.6}, "6 THz": {"by_the_defects": 280, "by_their_mass_alone": 56, "by_their_bonds_alone": 9.6, "in_the_pure_crystal": 22}, "8 THz": {"by_the_defects": 71, "by_their_mass_alone": 130, "by_their_bonds_alone": 110, "in_the_pure_crystal": 30}, "12 THz": {"by_the_defects": 89, "by_their_mass_alone": 53, "by_their_bonds_alone": 76, "in_the_pure_crystal": 100}}}, "lowest_resonance": {"frequency_THz": 5.5}, "the_guest's_neighbours": [{"to": "4 C", "distance_Å": 2.03, "stretching_constant_eV_per_Å2": 6.5}], "Si's_neighbours_in_the_pure_crystal": [{"to": "4 C", "distance_Å": 1.89, "stretching_constant_eV_per_Å2": 10.0}], "principal_stiffnesses_against_moving_that_atom_alone_eV_per_Å2": {"Zn": [13.1, 13.6, 13.6], "Si in the pure crystal": [25.7, 26.5, 26.5]}}, "HSE06": {"mean_conductivity_at_300_K_without_free_carriers_W_per_m_K": {"pure": 454, "1e17 per cm³": 451, "1e18 per cm³": 433, "1e19 per cm³": 352, "1e20 per cm³": 201, "1e21 per cm³": 84.0}, "defects_per_cm3_that_lower_it_by": {"a tenth": 2.7e+18, "half": 6.8e+19}, "with_1e20_defects_per_cm3": {"fall_at_300_K_percent": 56, "added_thermal_resistivity_at_300_K_m_K_per_kW": 2.8, "conductivity_at_300_K_with_part_of_the_scattering_W_per_m_K": {"the change of mass alone": 251, "the change of the bonds alone": 315}, "other_conductivities_W_per_m_K": {"across c, at 300 K": {"pure": 482, "with_defects": 206}, "along c, at 300 K": {"pure": 396, "with_defects": 192}, "at 200 K": {"pure": 973, "with_defects": 346}, "at 400 K": {"pure": 287, "with_defects": 146}, "at 600 K": {"pure": 165, "with_defects": 99.0}, "with boundaries that limit free paths to 20 nm, at 300 K": {"pure": 33.0, "with_defects": 25.8}, "with boundaries that limit free paths to 100 nm, at 300 K": {"pure": 98.2, "with_defects": 55.5}, "with boundaries that limit free paths to 1000 nm, at 300 K": {"pure": 251, "with_defects": 98.9}}, "below_which_half_of_the_heat_is_carried_by_relaxation_times_at_300_K": {"frequency_THz": {"pure": 5.1}, "free_path_nm": {"pure": 820}}, "mean_scattering_rates_of_phonons_at_300_K_per_ns": {"2 THz": {"by_the_defects": 0.23, "by_their_mass_alone": 0.14, "by_their_bonds_alone": 0.04, "in_the_pure_crystal": 1.8}, "3 THz": {"by_the_defects": 2.0, "by_their_mass_alone": 0.85, "by_their_bonds_alone": 0.21, "in_the_pure_crystal": 6.0}, "4 THz": {"by_the_defects": 16, "by_their_mass_alone": 3.6, "by_their_bonds_alone": 0.76, "in_the_pure_crystal": 5.9}, "6 THz": {"by_the_defects": 270, "by_their_mass_alone": 56, "by_their_bonds_alone": 10, "in_the_pure_crystal": 20}, "8 THz": {"by_the_defects": 73, "by_their_mass_alone": 120, "by_their_bonds_alone": 110, "in_the_pure_crystal": 30}, "12 THz": {"by_the_defects": 89, "by_their_mass_alone": 53, "by_their_bonds_alone": 76, "in_the_pure_crystal": 91}}}, "lowest_resonance": {"frequency_THz": 5.4}, "the_guest's_neighbours": [{"to": "3 C", "distance_Å": 2.02, "stretching_constant_eV_per_Å2": 7.1}, {"to": "1 C", "distance_Å": 2.04, "stretching_constant_eV_per_Å2": 6.3}], "Si's_neighbours_in_the_pure_crystal": [{"to": "4 C", "distance_Å": 1.88, "stretching_constant_eV_per_Å2": 10.5}], "principal_stiffnesses_against_moving_that_atom_alone_eV_per_Å2": {"Zn": [13.1, 13.7, 13.7], "Si in the pure crystal": [26.4, 27.1, 27.1]}}, "PBEsol": {"mean_conductivity_at_300_K_without_free_carriers_W_per_m_K": {"pure": 415, "1e17 per cm³": 412, "1e18 per cm³": 394, "1e19 per cm³": 319, "1e20 per cm³": 184, "1e21 per cm³": 77.6}, "defects_per_cm3_that_lower_it_by": {"a tenth": 2.5e+18, "half": 6.8e+19}, "with_1e20_defects_per_cm3": {"fall_at_300_K_percent": 56, "added_thermal_resistivity_at_300_K_m_K_per_kW": 3.0, "conductivity_at_300_K_with_part_of_the_scattering_W_per_m_K": {"the change of mass alone": 231, "the change of the bonds alone": 293}, "other_conductivities_W_per_m_K": {"across c, at 300 K": {"pure": 440, "with_defects": 188}, "along c, at 300 K": {"pure": 363, "with_defects": 175}, "at 200 K": {"pure": 888, "with_defects": 315}, "at 400 K": {"pure": 262, "with_defects": 133}, "at 600 K": {"pure": 151, "with_defects": 90.0}, "with boundaries that limit free paths to 20 nm, at 300 K": {"pure": 31.6, "with_defects": 24.7}, "with boundaries that limit free paths to 100 nm, at 300 K": {"pure": 92.0, "with_defects": 52.3}, "with boundaries that limit free paths to 1000 nm, at 300 K": {"pure": 230, "with_defects": 92.5}}, "below_which_half_of_the_heat_is_carried_by_relaxation_times_at_300_K": {"frequency_THz": {"pure": 4.9}, "free_path_nm": {"pure": 850}}, "mean_scattering_rates_of_phonons_at_300_K_per_ns": {"2 THz": {"by_the_defects": 0.27, "by_their_mass_alone": 0.16, "by_their_bonds_alone": 0.045, "in_the_pure_crystal": 2.2}, "3 THz": {"by_the_defects": 2.4, "by_their_mass_alone": 1.0, "by_their_bonds_alone": 0.24, "in_the_pure_crystal": 6.0}, "4 THz": {"by_the_defects": 23, "by_their_mass_alone": 4.5, "by_their_bonds_alone": 0.89, "in_the_pure_crystal": 5.8}, "6 THz": {"by_the_defects": 180, "by_their_mass_alone": 78, "by_their_bonds_alone": 14, "in_the_pure_crystal": 23}, "8 THz": {"by_the_defects": 78, "by_their_mass_alone": 94, "by_their_bonds_alone": 100, "in_the_pure_crystal": 35}, "12 THz": {"by_the_defects": 89, "by_their_mass_alone": 48, "by_their_bonds_alone": 73, "in_the_pure_crystal": 100}}}, "lowest_resonance": {"frequency_THz": 5.2}, "the_guest's_neighbours": [{"to": "3 C", "distance_Å": 2.01, "stretching_constant_eV_per_Å2": 6.9}, {"to": "1 C", "distance_Å": 2.03, "stretching_constant_eV_per_Å2": 6.1}], "Si's_neighbours_in_the_pure_crystal": [{"to": "4 C", "distance_Å": 1.89, "stretching_constant_eV_per_Å2": 10.1}], "principal_stiffnesses_against_moving_that_atom_alone_eV_per_Å2": {"Zn": [12.4, 13.0, 13.0], "Si in the pure crystal": [24.6, 25.3, 25.3]}}}, "agreement": "At 300 K, 1e20 of these defects per cm³ lower the mean conductivity by 53% in r²SCAN, 56% in HSE06 and 56% in PBEsol. So the methods agree closely on the added resistivity, whose largest value is 1.10 times the smallest. Beside that of the Si that it replaces, the guest's mean stiffness is 49% lower in r²SCAN, 50% lower in HSE06 and 49% lower in PBEsol. In every method the change of mass alone scatters more than that of the bonds. The lowest resonance is at 5.5 THz in r²SCAN, 5.4 THz in HSE06 and 5.2 THz in PBEsol.", "structure": {"host": {"cell_in_Å": {"r²SCAN": {"a": 3.076, "c": 10.071}, "HSE06": {"a": 3.069, "c": 10.048}, "PBEsol": {"a": 3.079, "c": 10.08}}, "sites_in_r²SCAN": [["Si", "2a", 0.0, 0.0, 0.0], ["Si", "2b", 0.3333, 0.6667, 0.25], ["C", "2a", 0.0, 0.0, 0.1874], ["C", "2b", 0.3333, 0.6667, 0.4381]], "starting_structure": "a calculated one from the Alexandria database"}, "the_guest's_place_in_r²SCAN_as_fractions_of_the_cell": [0.333, 0.667, 0.251], "nearby_atoms_in_r²SCAN_in_Å_from_the_guest_with_x_along_a_and_y_in_the_plane_of_a_and_b": [["Zn", 0.0, 0.0, 0.0], ["C", 0.0, -1.91, -0.68], ["C", -1.65, 0.96, -0.68], ["C", 1.65, 0.95, -0.68], ["C", 0.0, 0.0, 2.04], ["Si", 0.0, -1.75, 2.51], ["Si", -1.51, 0.88, 2.51], ["Si", -1.55, 2.64, -0.02], ["Si", 1.51, -2.66, -0.02], ["Si", 3.06, 0.02, -0.02], ["Si", 1.52, 0.88, 2.51], ["Si", 1.55, 2.64, -0.02], ["Si", -3.06, 0.02, -0.02], ["Si", -1.51, -2.66, -0.02], ["Si", 0.0, -1.79, -2.5], ["Si", -1.55, 0.89, -2.5], ["Si", 1.55, 0.89, -2.5]]}, "notes": {"on all the methods": ["These values are for this defect alone, spread at random, with no clusters or precipitates. The higher concentrations may be far more than the crystal can dissolve.", "A charged defect comes with free carriers or with other defects that balance its charge, and their own scattering is left out, as is any heat that carriers conduct. For a shallow dopant, the free carriers can scatter more than the dopant does.", "The charge's pull on the ions is included only within the supercell. In 16 tests in r²SCAN, carrying it on to 11 Å by Coulomb's law typically raised the added resistivity by about 10% (from −4 to +21%), so it's probably a little low here, unless other charges screen that pull. The rates at the lowest frequencies typically rose by half, and at most nearly threefold, while some others fell. In 56 more tests it moved the lowest resonance by over 10% in about a tenth, and at most by a factor of two.", "Spin–orbit coupling is left out.", "In r²SCAN, the added resistivity at 1e20 per cm³ changes by 2.6% without the finest mesh of wavevectors, by relaxation times, and by under 0.1% if the second neighbours' own force constants come from the strain alone.", "In the small supercell, one k-point leaves a force of up to 0.14 eV/Å in r²SCAN on the structure that was relaxed with several. So the defect feels its periodic images strongly there, and the other methods' differences from r²SCAN are less sure.", "The pure crystal's own force constants and scattering rates were calculated once beforehand, in 392 core-hours, which the runs below leave out.", "VASP prints its BRMIX warning once in a charged cell's first, rough run, since that starts from neutral atoms' density. That one is harmless."]}, "run_times": ["r²SCAN relaxation in VASP, 2 runs (72 to 256 atoms): 438 to 2,637 s each on 32 vCPUs (Intel Xeon).", "r²SCAN relaxation in VASP (72 atoms): 216 s on 16 vCPUs (AMD EPYC).", "r²SCAN force constants in VASP (72 atoms): 1,112 s on 16 vCPUs (Intel Xeon).", "the change in the force constants, and the supercell's stability, 4 runs: 1 to 2 s each on 4 vCPUs (AMD EPYC, Intel Xeon).", "r²SCAN force constants in VASP, 3 runs (256 atoms): 1,340 to 2,823 s each on 32 vCPUs (AMD EPYC, Intel Xeon).", "the T-matrix, and the Boltzmann equation in phono3py, 3 runs: 247 to 699 s each on 16 vCPUs (AMD EPYC, Intel Xeon).", "the scattering's phase shifts, for any resonances, 3 runs: 86 to 93 s each on 16 vCPUs (Intel Xeon).", "HSE06 relaxation in VASP (72 atoms): 340 s on 16 vCPUs (AMD EPYC).", "HSE06 force constants in VASP (72 atoms): 1,202 s on 16 vCPUs (Intel Xeon).", "PBEsol relaxation in VASP (72 atoms): 73 s on 16 vCPUs (AMD EPYC).", "PBEsol force constants in VASP (72 atoms): 255 s on 16 vCPUs (AMD EPYC)."]}